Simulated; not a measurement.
{"formula": "Ba6P2NBr3", "space_group": "C2/m", "property": "effective masses", "method": {"name": "r²SCAN+rVV10 without spin–orbit coupling or phonons, as the bare bands' conductivity masses, averaged over each edge's carriers at 300 K", "program": "The DFT code and BoltzTraP2 26.3.1", "known_error": "We have no test on bands as narrow as its holes', whose masses depend strongly on the functional, and whose real carriers often hop as small polarons, while in our tests the electrons' masses of 12 semiconductors were 8% off HSE06's."}, "notes": ["A carrier's mass is the harmonic mean over directions.", "The distance to the next band is the least at one k-point, among the states within 0.1 eV of the edge.", "Coordinates of k are in the reciprocal axes of the conventional cell.", "The remaining notes are on the crystal's structure and ground state.", "The gap in r²SCAN+rVV10 is typically 20 to 30% too narrow, by our tests."], "caution": "Some of these results are doubtful; see the notes after them.", "values": {"electron_mass_mₑ": 0.6, "electron_masses_by_direction_mₑ": {"at 8° from [101]": 0.54, "along b": 0.61, "at 4° from [10−1]": 0.66}, "electron_density_of_states_mass_mₑ": 1.2, "effective_density_of_conduction_states_at_300_K_per_cm3": 3.1e+19, "conduction_bottom_at": "zone-boundary point k = (0, 1, 0)", "distance_to_the_next_conduction_band_eV": 0.31, "hole_mass_mₑ": 9.6, "hole_masses_by_direction_mₑ": {"at 4° from a": 6.7, "along b": 8.9, "at 4° from the normal to the ab plane": 21}, "hole_density_of_states_mass_mₑ": 15, "effective_density_of_valence_states_at_300_K_per_cm3": 1.4e+21, "valence_top_at": "zone-boundary point k = (0, 1, 0)", "distance_to_the_next_valence_band_eV": 0.0}, "structure": {"cell": {"a": 7.765, "b": 13.457, "c": 8.258, "beta": 108.42}, "sites": [["Ba", "4i", 0.2348, 0, 0.7975], ["Ba", "8j", 0.2204, 0.1523, 0.2037], ["P", "4g", 0, 0.3337, 0], ["N", "2a", 0, 0, 0], ["Br", "2d", 0, 0.5, 0.5], ["Br", "4h", 0, 0.1719, 0.5]], "relaxed_in": "r²SCAN+rVV10", "starting_structure": "a calculated one from the Alexandria database"}, "ground_state": {"method": "r²SCAN+rVV10", "program": "dft", "energy_above_hull_meV_per_atom": 25, "magnetic_order": "none"}, "notes_on_the_results": {"notes": ["HSE06 puts the valence top near k = (0.67, 0, −0.33), so the holes' masses may differ from these."]}, "run_times": {"this_property": ["r²SCAN+rVV10 single point with band energies, 5 runs (12 atoms, 3×3×3 k-mesh): from 8 s (bands at 46 k-points) to 23 s (bands at 277 k-points) on 16 vCPUs, summing to 90 s.", "BoltzTraP2, band interpolation and Boltzmann transport (12 atoms, 9 bands, 551 irreducible k-points): 5 s on 4 vCPUs (AMD EPYC).", "Together these used 24 vCPU-minutes."]}}